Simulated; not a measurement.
{"formula": "YCrAs3", "space_group": "Pmc2_1", "property": "relaxed structure and formation energy", "method": {"name": "r²SCAN", "program": "dft", "known_error": "On magnetic metals in our tests, it missed measured formation enthalpies by 0.08 eV per atom and volumes by 2% on average. Its competing phases and elements may have used any of our builds. Put on one zero, their energies agreed within 0.13 meV per atom in nine of ten, but about one magnetic run in fifty ended in another state."}, "notes": ["A learned potential took the relaxation's first steps, and DFT finished it. No distortion of lower symmetry was looked for, except any that an order of spins or orbitals brings, so the crystal may be unstable against one.", "The hull is built from a list of measured and predicted phases of these elements, in the same method. Most of those were relaxed by a learned potential and then loosely by DFT, which in a few left the potential's cell as it was.", "In our tests the cohesive energies of 22 transition metals missed by 0.4 eV per atom on average, and a compound carries its elements' errors in proportion.", "The states at the Fermi level are averaged over about 0.1 eV.", "A label such as Y1 counts that element's sites, in the structure's order.", "Our list of phases has no other structure of this formula, so none was compared.", "r²SCAN puts the magnetic metals Cr, Fe and Co too low in energy beside many of their compounds, so one that has been made can seem unstable, most of all where that element is among its competing phases. In our tests, the formation energies of CoSb, Co₂P, Zr₂Co, HfCo₂, FeGe, FeSi and Cr₃Si lay about 0.1 to 0.2 eV per atom above measured ones, but those of Pt's alloys with Cr or Fe (CrPt₃, FePt, FePt₃ and Fe₃Pt) lay about as far below.", "r²SCAN can give a metal moments that are too large, or that the real one lacks, and can choose the wrong order."], "structure": {"cell": {"a": 5.656, "b": 12.121, "c": 5.651}, "sites": [["Y", "2a", 0, 0.1848, 0], ["Y", "2b", 0.5, 0.1879, 0.4852], ["Cr", "4c", 0.2441, 0.4118, 0.7691], ["As", "2a", 0, 0.2817, 0.4901], ["As", "2a", 0, 0.427, 0.1384], ["As", "2b", 0.5, 0.2735, 0.9854], ["As", "2b", 0.5, 0.4334, 0.4163], ["As", "4c", 0.2429, 0.0016, 0.7395]], "relaxed_in": "r²SCAN", "before_relaxation": {"source": "a calculated one from the Alexandria database", "space_group": "Pbcm", "cell": {"a": 12.031, "b": 5.655, "c": 5.598}, "sites": [["Y", "4d", 0.1877, 0.0049, 0.25], ["Cr", "4c", 0.5894, 0.25, 0], ["As", "4c", 0.9982, 0.25, 0], ["As", "4d", 0.2831, 0.5011, 0.25], ["As", "4d", 0.4316, 0.1073, 0.25]]}}, "values": {"formation_energy_eV_per_atom": -0.768, "energy_above_hull_meV_per_atom": 124, "cohesive_energy_eV_per_atom": 4.01, "band_gap_eV": 0.0, "states_at_fermi_level_per_eV_per_atom": 0.4, "unenhanced_sommerfeld_coefficient_mJ_per_K2_per_mol_of_atoms": 0.94, "density_g_per_cm3": 6.27, "volume_Å3_per_atom": 19.37, "magnetic_order": "antiferromagnetic", "kind_of_order_is_decided_in_this_method": true, "net_moment_μB_per_formula_unit": 0.0, "dimensions_of_bonding": 3, "is_polar": true, "nearest_neighbours_Å": {"Cr–As": 2.48, "As–As": 2.66, "Y–As": 2.97}, "neighbours": {"Y1": "9 As at 2.97 to 3.11 Å and 2 Cr at 3.34 Å", "Y2": "9 As (1 at 3.00, 2 at 3.01 and 6 at 3.05 Å)", "Cr": "6 As at 2.48 to 2.62 Å, 2 Cr at 2.76 and 2.89 Å and 1 Y at 3.34 Å [CrAs₆ octahedron, angles 80 to 105°]", "As1": "2 Cr at 2.62 Å, 1 As at 2.66 Å and 4 Y (1 at 3.01, 2 at 3.05 and 1 at 3.11 Å)", "As2": "4 Cr (2 at 2.50 and 2 at 2.51 Å), 1 As at 2.66 Å and 1 Y at 3.04 Å", "As3": "2 Cr at 2.53 Å (70° apart) and 4 Y (2 at 3.01 and 2 at 3.03 Å)", "As4": "4 Cr (2 at 2.48 and 2 at 2.51 Å) and 1 Y at 3.00 Å", "As5": "4 As (1 at 2.75, 2 at 2.83 and 1 at 2.91 Å) and 4 Y (1 at 2.97, 1 at 3.00 and 2 at 3.05 Å)"}, "shortest_distances_of_other_pairs_Å": {"Y–Y": 3.94}, "lowest_mixture_of_other_formulas": [{"formula": "CrAs2", "space_group": "Pnnm", "share_of_atoms": 0.6, "formation_energy_eV_per_atom": -0.276, "structure_is_by_analogy": true}, {"formula": "YAs", "space_group": "Fm-3m", "share_of_atoms": 0.4, "formation_energy_eV_per_atom": -1.816, "structure_is_from": "the Materials Project"}], "energy_above_that_mixture_meV_per_atom": 124}, "notes_on_the_results": {"notes": ["The crystal's relaxation began in space group Pbcm with 20 atoms in the primitive cell, and didn't keep that symmetry.", "Through its 9 As, each Y shares faces with 4 Y and 2 Cr, edges with 4 Y, and corners with 4 Y and 6 Cr. Through its 6 As, Cr shares faces with 2 Y and 2 Cr, edges with 2 Cr, and corners with 6 Y and 4 Cr (Cr–As–Cr 127 to 133°).", "The formation energy is relative to hcp Y (ferromagnetic in r²SCAN, unlike the real metal; the moments lower that metal by about 40 meV per Y atom), antiferromagnetic bcc Cr and black As (not its usual form).", "Against the structure on which the magnetic orders were first compared, the lowest one's relaxation shifts atoms by up to 0.17 Å."]}, "run_times": {"relaxation_and_ground_state": ["The learned potential PET-OMat, first guess at the structure, which DFT may not use (20 atoms): 11 s on 4 vCPUs (AMD EPYC).", "r²SCAN single point (20 atoms, 24 k-points, spin-polarised): 57 s on 4 vCPUs (Intel Xeon).", "r²SCAN single point, 23 runs: from 12 s (20 atoms, 144 k-points, light settings) to 2.9 min (40 atoms, 120 k-points, spin-polarised) on 16 vCPUs, summing to 26 min.", "r²SCAN relaxation, 4 runs (spin-polarised): from 29 s (20 atoms, 100 k-points, 7 steps) to 3.1 min (40 atoms, 60 k-points, 8 steps) on 16 vCPUs, summing to 7.1 min.", "r²SCAN single point with band energies (40 atoms, 120 k-points, bands at 75 k-points, spin-polarised): 11 min on 16 vCPUs (Intel Xeon).", "Together these used 12 vCPU-hours."]}}